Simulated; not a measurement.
{"material": "amorphous Mg₀.₅Si₀.₅O₁.₂₉N₀.₁₄ on monolayer WS₂", "family": "amorphous insulators on monolayer channels", "design": {"channel": "WS2", "host": "Si", "guest": "Mg", "share": 0.5, "nitrogen": 0.1}, "what": "one cell of amorphous Mg₀.₅Si₀.₅O₁.₂₉N₀.₁₄", "formula": "Mg26N8O66Si26", "method": "Quenched from the melt with the learned potential PET-MAD, which also gave the vibrations, and relaxed with its cell in r²SCAN (our DFT code). The gap with vibrations is from one snapshot, so its difference from the gap at rest is noisy. A gap is at Γ. It passes over one filled level for every 20 anions, and up to as many empty ones that are spread over fewer than ten atoms. The optical permittivity is from r²SCAN in VASP.", "check_against_measurements": {"summary": "This method failed its check, against 20 barriers for holes by photoemission on MoS₂ and WS₂ of one or more layers. A change of insulator was 1.31 eV off (root mean square), where 0.5 was allowed and predicting no change gives 1.28. The values were 1.0 eV off, and the worst, one each of TiO₂ and ZnO, 2.5 eV. Three changes of channel on silica were 0.95 eV off, against 0.57. Six conduction edges by internal photoemission were from 0.4 eV too low to 1.4 eV too high. These figures are from before hydrogen was tethered to the anions in the melt. The channel's gap, which the barrier for electrons subtracts, is unchecked, as are the density, the permittivity and the bonds.", "properties": {}}, "caveats": ["By our own rule, a cell is partly crystallised if its cations' strongest Bragg peak is over half a perfect crystal's. Glassy ones have 0.15 to 0.4 of it, and some lie between.", "The hybrid's gaps of these glasses can miss those of real films by about 2 eV either way. Silica's is 9.9 eV against a measured 8.9 (Afanas'ev and Stesmans, 2000)."], "quench_ps": 13.8, "partly_crystallised": false, "density_g_cm3": 2.511, "optical_permittivity_zz": 2.493, "gap_ev": {"r2scan": 4.095, "hse06": 5.031, "dielectric_dependent_pbe0": 7.089, "dielectric_dependent_pbe0_with_vibrations": 6.863}, "cations": {"Mg": {"anions_around": 4.423, "median_bond_angstrom": 2.018}, "Si": {"anions_around": 4.0, "median_bond_angstrom": 1.644}}, "largest_force_left_ev_angstrom": 0.037, "structure_from_learned_potential": {"lattice_angstrom": [[11.822, 0.0, 0.0], [0.0, 11.822, 0.0], [0.0, 0.0, 11.822]], "sites_fractional": [["Mg", 0.3584, 0.3385, 0.7693], ["Si", 0.4062, 0.202, 0.3491], ["Si", 0.6084, 0.743, 0.4085], ["O", 0.8606, 0.6626, 0.468], ["O", 0.765, 0.3763, 0.9554], ["O", 0.8464, 0.7832, 0.6745], ["Mg", 0.5882, 0.9667, 0.9102], ["O", 0.0639, 0.5581, 0.5814], ["N", 0.0864, 0.8789, 0.0605], ["O", 0.2902, 0.2718, 0.3103], ["Si", 0.4561, 0.317, 0.1426], ["Si", 0.1789, 0.1129, 0.8188], ["O", 0.9111, 0.2343, 0.3314], ["N", 0.4151, 0.9264, 0.5954], ["Si", 0.9401, 0.7404, 0.3815], ["Si", 0.5092, 0.5623, 0.8399], ["Mg", 0.1951, 0.8147, 0.3752], ["O", 0.2161, 0.9436, 0.4884], ["Si", 0.3553, 0.9512, 0.7212], ["O", 0.4678, 0.6328, 0.1938], ["Si", 0.3947, 0.3814, 0.5253], ["Si", 0.3922, 0.9696, 0.2602], ["O", 0.2989, 0.6273, 0.0123], ["Mg", 0.0523, 0.5148, 0.2428], ["O", 0.9826, 0.0792, 0.1194], ["O", 0.5504, 0.6748, 0.7725], ["O", 0.4904, 0.693, 0.4568], ["O", 0.6655, 0.3228, 0.5766], ["Si", 0.5594, 0.6229, 0.094], ["O", 0.823, 0.4203, 0.733], ["O", 0.8621, 0.4184, 0.4779], ["Mg", 0.7387, 0.9246, 0.4023], ["O", 0.8517, 0.7922, 0.0546], ["Si", 0.0263, 0.9982, 0.0142], ["O", 0.0535, 0.3321, 0.0612], ["Si", 0.3011, 0.4118, 0.2994], ["O", 0.2209, 0.6718, 0.4606], ["N", 0.2893, 0.193, 0.8637], ["O", 0.1163, 0.0704, 0.9353], ["O", 0.2883, 0.9652, 0.1688], ["O", 0.2959, 0.3442, 0.6163], ["Mg", 0.7646, 0.6555, 0.0386], ["Si", 0.7847, 0.178, 0.304], ["O", 0.5177, 0.5686, 0.9761], ["O", 0.0316, 0.5619, 0.0771], ["Si", 0.8287, 0.4605, 0.8656], ["Mg", 0.7755, 0.5213, 0.37], ["Mg", 0.5385, 0.5346, 0.3125], ["O", 0.8866, 0.4375, 0.2616], ["Mg", 0.5939, 0.1116, 0.1227], ["Mg", 0.8088, 0.2767, 0.6419], ["Si", 0.9353, 0.3664, 0.3743], ["O", 0.3485, 0.3014, 0.0682], ["O", 0.4415, 0.0211, 0.8056], ["O", 0.3754, 0.5034, 0.8329], ["O", 0.6711, 0.5452, 0.1313], ["O", 0.2198, 0.4905, 0.2242], ["O", 0.04, 0.7729, 0.4746], ["Mg", 0.2096, 0.2782, 0.0007], ["O", 0.7623, 0.2259, 0.1756], ["O", 0.3683, 0.8666, 0.3566], ["Mg", 0.3015, 0.6319, 0.169], ["Mg", 0.7235, 0.7162, 0.7922], ["O", 0.7037, 0.9731, 0.0607], ["O", 0.4851, 0.2085, 0.2298], ["O", 0.6183, 0.742, 0.063], ["Mg", 0.8479, 0.9481, 0.7507], ["Mg", 0.365, 0.605, 0.5052], ["O", 0.6407, 0.4138, 0.3668], ["Mg", 0.6061, 0.3355, 0.9079], ["Mg", 0.9512, 0.9795, 0.2601], ["N", 0.3148, 0.4584, 0.4321], ["O", 0.9648, 0.4557, 0.8917], ["O", 0.3562, 0.6735, 0.6513], ["O", 0.1815, 0.4474, 0.9346], ["Si", 0.2625, 0.7253, 0.7313], ["O", 0.0668, 0.3983, 0.382], ["Si", 0.7962, 0.8994, 0.9808], ["O", 0.0807, 0.179, 0.751], ["Mg", 0.9396, 0.2358, 0.1366], ["Mg", 0.5014, 0.7638, 0.6204], ["N", 0.4718, 0.2764, 0.4557], ["Si", 0.0521, 0.4549, 0.9949], ["Si", 0.7794, 0.7211, 0.5738], ["O", 0.3203, 0.8352, 0.7906], ["O", 0.207, 0.7575, 0.2108], ["Mg", 0.0094, 0.7303, 0.1072], ["O", 0.741, 0.5992, 0.6274], ["Mg", 0.1602, 0.4198, 0.5188], ["Mg", 0.7206, 0.3867, 0.1224], ["O", 0.1499, 0.7643, 0.6547], ["Mg", 0.6344, 0.4705, 0.646], ["N", 0.7244, 0.877, 0.859], ["Mg", 0.1178, 0.928, 0.6122], ["O", 0.9843, 0.6684, 0.2755], ["O", 0.2025, 0.6364, 0.8151], ["O", 0.6854, 0.2004, 0.395], ["O", 0.5721, 0.3267, 0.0727], ["Si", 0.3507, 0.9565, 0.4706], ["O", 0.5045, 0.9811, 0.1855], ["O", 0.1019, 0.926, 0.2849], ["Si", 0.9682, 0.1373, 0.6761], ["O", 0.2276, 0.0151, 0.7278], ["O", 0.8766, 0.8528, 0.3469], ["O", 0.9114, 0.972, 0.9373], ["O", 0.6668, 0.6363, 0.3474], ["Si", 0.6159, 0.3075, 0.4508], ["O", 0.8426, 0.1352, 0.7361], ["O", 0.431, 0.4194, 0.236], ["O", 0.6173, 0.8489, 0.3227], ["Mg", 0.6194, 0.8675, 0.1644], ["O", 0.7878, 0.5916, 0.888], ["O", 0.9569, 0.2298, 0.5776], ["Mg", 0.897, 0.5149, 0.6093], ["O", 0.4942, 0.2519, 0.8179], ["Si", 0.1728, 0.8866, 0.1727], ["O", 0.5121, 0.1044, 0.9783], ["N", 0.3868, 0.0646, 0.3742], ["Si", 0.1167, 0.6792, 0.5459], ["O", 0.481, 0.4731, 0.5783], ["Si", 0.2662, 0.5572, 0.9073], ["Si", 0.429, 0.1464, 0.8763], ["O", 0.984, 0.0007, 0.6554], ["O", 0.5874, 0.4585, 0.8014], ["N", 0.6742, 0.8027, 0.5252], ["O", 0.8022, 0.0448, 0.3063]]}, "structure_after_r2scan": {"lattice_angstrom": [[11.872, 0.056, 0.383], [0.056, 11.763, 0.119], [0.383, 0.119, 11.994]], "sites_fractional": [["Mg", 0.379, 0.3538, 0.7438], ["Si", 0.4128, 0.2011, 0.3515], ["Si", 0.6088, 0.7433, 0.4002], ["O", 0.8553, 0.661, 0.4658], ["O", 0.7626, 0.3716, 0.9403], ["O", 0.8271, 0.7826, 0.6632], ["Mg", 0.5899, 0.9578, 0.9075], ["O", 0.0406, 0.5739, 0.6012], ["N", 0.0774, 0.8777, 0.081], ["O", 0.3007, 0.2824, 0.3268], ["Si", 0.4578, 0.3062, 0.134], ["Si", 0.1804, 0.1139, 0.8219], ["O", 0.9141, 0.2366, 0.3393], ["N", 0.414, 0.9273, 0.5842], ["Si", 0.9414, 0.7461, 0.3868], ["Si", 0.5103, 0.5649, 0.8475], ["Mg", 0.1898, 0.8174, 0.381], ["O", 0.214, 0.9441, 0.4908], ["Si", 0.3544, 0.958, 0.7099], ["O", 0.4697, 0.6316, 0.198], ["Si", 0.3923, 0.3761, 0.5181], ["Si", 0.3818, 0.9693, 0.2566], ["O", 0.296, 0.6343, 0.0137], ["Mg", 0.0639, 0.5227, 0.2534], ["O", 0.9918, 0.0849, 0.1195], ["O", 0.5471, 0.6827, 0.7821], ["O", 0.492, 0.6888, 0.454], ["O", 0.6654, 0.3117, 0.584], ["Si", 0.5603, 0.6144, 0.0943], ["O", 0.8408, 0.4232, 0.7314], ["O", 0.8622, 0.4065, 0.492], ["Mg", 0.7323, 0.9296, 0.3912], ["O", 0.8456, 0.7906, 0.0558], ["Si", 0.0283, 0.9955, 0.0197], ["O", 0.061, 0.3363, 0.0633], ["Si", 0.3212, 0.4201, 0.2996], ["O", 0.2069, 0.6714, 0.4655], ["N", 0.2879, 0.1952, 0.8598], ["O", 0.1259, 0.0462, 0.9308], ["O", 0.2796, 0.9725, 0.1718], ["O", 0.2803, 0.33, 0.5929], ["Mg", 0.7656, 0.6525, 0.031], ["Si", 0.791, 0.187, 0.3018], ["O", 0.5154, 0.5598, 0.9823], ["O", 0.0317, 0.5643, 0.0848], ["Si", 0.8359, 0.4612, 0.8608], ["Mg", 0.775, 0.5217, 0.3762], ["Mg", 0.5293, 0.5369, 0.3293], ["O", 0.9063, 0.4519, 0.2837], ["Mg", 0.5744, 0.1003, 0.1053], ["Mg", 0.8227, 0.2903, 0.6282], ["Si", 0.9429, 0.3663, 0.3842], ["O", 0.3491, 0.2878, 0.0711], ["O", 0.4394, 0.025, 0.7876], ["O", 0.3781, 0.5118, 0.8367], ["O", 0.672, 0.5352, 0.1222], ["O", 0.2313, 0.4964, 0.2366], ["O", 0.0294, 0.7794, 0.4829], ["Mg", 0.2192, 0.291, 0.9948], ["O", 0.7837, 0.2493, 0.1798], ["O", 0.3634, 0.8649, 0.3547], ["Mg", 0.3068, 0.6384, 0.1682], ["Mg", 0.7188, 0.717, 0.7935], ["O", 0.6955, 0.9725, 0.0562], ["O", 0.4872, 0.2026, 0.2269], ["O", 0.6168, 0.7351, 0.0558], ["Mg", 0.8442, 0.9387, 0.7366], ["Mg", 0.3514, 0.6181, 0.4982], ["O", 0.6368, 0.4241, 0.3947], ["Mg", 0.6109, 0.3274, 0.892], ["Mg", 0.9534, 0.9801, 0.256], ["N", 0.3694, 0.4744, 0.4158], ["O", 0.9646, 0.4599, 0.9042], ["O", 0.3541, 0.6759, 0.6464], ["O", 0.1831, 0.4568, 0.937], ["Si", 0.2583, 0.7305, 0.7273], ["O", 0.0745, 0.3846, 0.3977], ["Si", 0.7981, 0.9012, 0.9814], ["O", 0.0741, 0.1809, 0.7721], ["Mg", 0.9525, 0.2403, 0.1414], ["Mg", 0.4987, 0.7648, 0.6112], ["N", 0.4759, 0.2662, 0.458], ["Si", 0.0524, 0.4606, 0.0], ["Si", 0.7649, 0.7191, 0.5669], ["O", 0.3128, 0.8422, 0.78], ["O", 0.2152, 0.7625, 0.2196], ["Mg", 0.9981, 0.73, 0.1146], ["O", 0.7249, 0.5956, 0.6202], ["Mg", 0.1289, 0.3212, 0.5366], ["Mg", 0.712, 0.3756, 0.0991], ["O", 0.1456, 0.7686, 0.6574], ["Mg", 0.6212, 0.4637, 0.6416], ["N", 0.7355, 0.8769, 0.8609], ["Mg", 0.1223, 0.9341, 0.6218], ["O", 0.9953, 0.6776, 0.2824], ["O", 0.2024, 0.6457, 0.821], ["O", 0.6883, 0.2051, 0.3931], ["O", 0.575, 0.2983, 0.0571], ["Si", 0.3483, 0.9554, 0.4659], ["O", 0.4938, 0.9706, 0.1757], ["O", 0.0986, 0.9281, 0.2958], ["Si", 0.9739, 0.1421, 0.6905], ["O", 0.2296, 0.028, 0.7183], ["O", 0.8748, 0.8565, 0.3498], ["O", 0.914, 0.976, 0.9508], ["O", 0.6699, 0.6382, 0.3361], ["Si", 0.6166, 0.3035, 0.4615], ["O", 0.841, 0.1517, 0.727], ["O", 0.4428, 0.4156, 0.2156], ["O", 0.6164, 0.8526, 0.3162], ["Mg", 0.6126, 0.8584, 0.1592], ["O", 0.7899, 0.5923, 0.8806], ["O", 0.9951, 0.2319, 0.586], ["Mg", 0.8885, 0.525, 0.6062], ["O", 0.4957, 0.2521, 0.8105], ["Si", 0.1689, 0.8871, 0.1818], ["O", 0.5018, 0.0915, 0.9632], ["N", 0.3822, 0.0637, 0.3685], ["Si", 0.1023, 0.6843, 0.5554], ["O", 0.4622, 0.4362, 0.6126], ["Si", 0.267, 0.5674, 0.91], ["Si", 0.4259, 0.1446, 0.8644], ["O", 0.9872, 0.0047, 0.6707], ["O", 0.5894, 0.4628, 0.8007], ["N", 0.6658, 0.8022, 0.5152], ["O", 0.8042, 0.0522, 0.2966]]}, "run_times": ["r²SCAN and HSE06 on the channel in our DFT code, 2 runs (3 to 12 atoms): 22 to 28 s each on 16 vCPUs (AMD EPYC, Intel Xeon).", "melt, quench and vibrations of the glass with PET-MAD, 6 runs (126 atoms): 2,773 to 2,915 s each on 4 vCPUs (AMD EPYC).", "r²SCAN relaxation of the glass in our DFT code, 6 runs (126 atoms): 111 to 414 s each on 16 vCPUs (AMD EPYC).", "levels of the glass in our DFT code, once with HSE06 and twice with dielectric-dependent PBE0, 6 runs (126 atoms): 285 to 457 s each on 16 vCPUs (AMD EPYC).", "melt and quench of the film with PET-MAD, 16 runs (148 atoms): 2,473 to 2,885 s each on 4 vCPUs (AMD EPYC).", "relaxation of the sheet on the film with PET-MAD and D3, 16 runs (184 atoms): 605 to 832 s each on 4 vCPUs (AMD EPYC).", "r²SCAN+rVV10 relaxation of the stack in our DFT code, 16 runs (184 atoms): 73 to 186 s each on 16 vCPUs (AMD EPYC, Intel Xeon)."]}